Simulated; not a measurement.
{"formula": "C5H14N2O7Se2V", "space_group": "P2_1", "property": "magnetic ground state among collinear orders", "method": {"name": "r²SCAN+rVV10", "program": "dft", "known_error": "On insulators without a U in our tests, it told rightly whether a magnet has a net moment or is an antiferromagnet in 124 of 135, missed measured ordered moments by 0.4 μB on average, and gave an order to 9 of 22 that really have none. Its competing phases and elements may have used one too. Put on one zero, their energies agreed within 0.13 meV per atom in nine of ten, but about one magnetic run in fifty ended in another state."}, "notes": ["The moments are spins alone, and a site's is that within a sphere whose radius is about 0.4 of its atom's shortest bond.", "A label such as O1 counts that element's sites, in the structure's order.", "Without a U, the gap in r²SCAN+rVV10 of a compound with moments on an open d shell can be several times too narrow."], "caution": "Some of these results are doubtful; see the notes after them.", "structure": {"cell": {"a": 7.861, "b": 8.545, "c": 8.705, "beta": 90.24}, "sites": [["N", "2a", 0.0933, 0, 0.1793], ["N", "2a", 0.1093, 0.7464, 0.6985], ["H", "2a", 0.0572, 0.4986, 0.3809], ["H", "2a", 0.1018, 0.4732, 0.1863], ["H", "2a", 0.1156, 0.2081, 0.4244], ["H", "2a", 0.123, 0.5596, 0.9505], ["H", "2a", 0.1295, 0.9416, 0.2814], ["H", "2a", 0.1372, 0.3791, 0.8457], ["H", "2a", 0.1403, 0.2143, 0.0726], ["H", "2a", 0.1537, 0.5244, 0.602], ["H", "2a", 0.1548, 0.8057, 0.7962], ["H", "2a", 0.1543, 0.9365, 0.0899], ["H", "2a", 0.16, 0.8011, 0.5997], ["H", "2a", 0.2658, 0.4412, 0.3232], ["H", "2a", 0.2988, 0.1541, 0.205], ["H", "2a", 0.3136, 0.5923, 0.7298], ["V", "2a", 0.3978, 0.1477, 0.7498], ["C", "2a", 0.08, 0.2568, 0.3122], ["C", "2a", 0.0938, 0.5, 0.8426], ["C", "2a", 0.1302, 0.4276, 0.3007], ["C", "2a", 0.1619, 0.1611, 0.1854], ["C", "2a", 0.1768, 0.5846, 0.7107], ["O", "2a", 0.1945, 0.1587, 0.7593], ["O", "2a", 0.2223, 0.8725, 0.4364], ["O", "2a", 0.2476, 0.828, 0.9686], ["O", "2a", 0.4429, 0.9435, 0.6515], ["O", "2a", 0.4822, 0.0472, 0.9378], ["O", "2a", 0.4713, 0.2412, 0.5548], ["O", "2a", 0.4856, 0.3419, 0.8452], ["Se", "2a", 0.4296, 0.921, 0.4546], ["Se", "2a", 0.4604, 0.8473, 0.9623]], "relaxed_in": "r²SCAN+rVV10", "starting_structure": "a measured one from the Crystallography Open Database"}, "values": {"magnetic_order": "ferromagnetic", "kind_of_order_is_decided_in_this_method": false, "net_moment_μB_per_formula_unit": 1.0, "magnetisation_T": 0.04, "site_moments_μB": {"V": 0.67, "O1": -0.09}, "list_of_orders": [{"order": "parallel spins", "energy_meV_per_magnetic_atom": 0}, {"order": "spins opposed in none of the V–V pairs at 6.31 Å and all at 7.86 Å", "energy_meV_per_magnetic_atom": 0.0}, {"order": "spins opposed in half of the V–V pairs at 6.31 Å and all at 7.86 Å", "energy_meV_per_magnetic_atom": 0.4}, {"order": "spins opposed in half of the V–V pairs at 6.31 Å and none at 7.86 Å", "energy_meV_per_magnetic_atom": 0.4}, {"order": "spins opposed in all of the V–V pairs at 6.31 Å and all at 7.86 Å", "energy_meV_per_magnetic_atom": 1.1}]}, "ground_state": {"method": "r²SCAN+rVV10", "program": "dft", "energy_above_hull_meV_per_atom": 220}, "notes_on_the_results": {"notes": ["By their coarse meshes of k-points, the list's energies can be several meV off.", "The magnetic order is undecided, since the lowest states are too close to rank with confidence. One of them has opposed spins and no net moment, and the values are for another.", "This is the lowest state found from 11 collinear starts. The list's distances and energies, per V, are from rougher runs with fewer k-points, on the structure relaxed from parallel spins. With the full k-points, and relaxed only where that promised a gain, the best other state lies within 0.1 meV per V of it. In the rougher runs, an opposed order at +1.1 meV per V has a gap in r²SCAN+rVV10 that is 0.14 eV wider than parallel spins'. The list leaves out further states, from +1.1 up."]}}